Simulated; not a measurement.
{"formula": "Ca2Ge", "space_group": "Pnma", "property": "elastic stiffness", "method": {"name": "r²SCAN, from the stresses under strains of about 1% with the atoms relaxed, at 0 K", "program": "dft", "known_error": "In our tests of r²SCAN on semiconductors and insulators without moments, the bulk modulus was typically 6% from the measured one (167 crystals), and the shear modulus 4%, mostly too high (57)."}, "notes": ["The constants are the independent ones, in Voigt's notation, with x along a and y in the plane of a and b.", "The first three moduli are a polycrystal's, as Hill's means of Reuss's and Voigt's bounds, and they give the sound speeds and the Debye temperature. The hydrostatic bulk modulus is a single crystal's, in the limit of zero pressure. The minimum conductivity is Cahill's estimate of what vibrations alone would carry in the same solid fully disordered, at high temperature, and isn't the crystal's.", "An elastically stable crystal can still have unstable vibrations."], "values": {"bulk_modulus_GPa": 38.2, "shear_modulus_GPa": 23.6, "young_modulus_GPa": 58.8, "poisson_ratio": 0.24, "elastically_stable": true, "elastic_constants_GPa": {"C11": 56.1, "C12": 21.9, "C13": 20.0, "C22": 74.8, "C23": 31.3, "C33": 72.4, "C44": 21.2, "C55": 21.5, "C66": 34.8}, "density_g_per_cm3": 3.04, "hydrostatic_bulk_modulus_GPa": 37.5, "bulk_modulus_bounds_GPa": [37.5, 38.9], "shear_modulus_bounds_GPa": [23.1, 24.2], "universal_anisotropy_index": 0.26, "bulk_over_shear_modulus": 1.62, "young_moduli_along_x_y_z_GPa": [47.7, 57.8, 56.9], "linear_compressibilities_along_x_y_z_per_TPa": [12.6, 6.54, 7.5], "longitudinal_sound_speed_km_per_s": 4.79, "transverse_sound_speed_km_per_s": 2.79, "mean_sound_speed_km_per_s": 3.09, "debye_temperature_K": 304, "minimum_lattice_thermal_conductivity_W_per_m_K": 0.63}, "structure": {"cell": {"a": 7.654, "b": 4.832, "c": 9.015}, "sites": [["Ca", "4c", 0.0188, 0.25, 0.1768], ["Ca", "4c", 0.1531, 0.25, 0.5757], ["Ge", "4c", 0.2536, 0.25, 0.8966]], "relaxed_in": "r²SCAN", "starting_structure": "a calculated one from the Materials Project"}, "ground_state": {"method": "r²SCAN", "program": "dft", "energy_above_hull_meV_per_atom": 0, "magnetic_order": "none"}, "notes_on_the_results": {"notes": ["The remaining notes are on the crystal's structure and ground state.", "At its size, the gap in r²SCAN is typically 20 to 40% too narrow, by our tests, and can be under half the real one."]}, "run_times": {"this_property": ["r²SCAN relaxation in a fixed cell for the elastic constants, 7 runs (12 atoms, 168 k-points): from 11 s (1 step) to 20 s (4 steps) on 16 vCPUs, summing to 2.0 min."]}}